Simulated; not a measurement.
{"material": "PtSi on In₂AsP(001)", "family": "semiconductors under one contact", "design": {"semiconductor": "In2AsP", "face": "(001)", "contact": "PtSi"}, "name": "PtSi on In₂AsP(001)", "semiconductor": "In2AsP", "semiconductor_face": "(001)", "contact": "PtSi", "contact_structure": "MnP type", "contact_space_group": "Pnma", "spin": "none, so any magnetic order is left out", "terminating_element": null, "segregated_element": null, "method": "Periodic cells of alternating semiconductor and contact, each with two interfaces and its own orientation of the contact, which takes the strain. The learned potential PET-MAD chose each cell's endings and arrangement. Our DFT code then relaxed all but the semiconductor's middle in r²SCAN (PAW, 480 eV). A barrier joins r²SCAN's Fermi level to the bulk's HSE06 band edges through the electrostatic potential in that middle, with spin–orbit coupling in the valence edge. It and the interface energy are means of the cell's two interfaces. The interface energy is against the bulk semiconductor and the strained contact, whose strain energy is the learned potential's, at the chemical potentials given, which are in the middle of any range that is left free, and against the pure element for any added atoms. That with no reservoir has each cell at the potentials that favour it least, of those that the two crystals allow with the difference between the two mixed elements held as given. A relaxation has settled once its forces are under 0.12 eV/Å and the next step promises under 0.03 eV, or once they are under 0.35 eV/Å and two steps have gained under 0.03 eV.", "check_against_measurements": {"summary": "The calculated electron barriers were compared with 84 published values, for cleanly laid metals and a few silicides on 16 semiconductors, and their difference between two semiconductors under one contact was 0.42 eV off (root mean square), or 0.38 eV without two partly finished cases. Diamond, SiC, GaN and ZnO were then set aside, as their barriers had been 0.6 to 1.2 eV off in separate checks of changing the contact, and on the other eleven it was 0.30 eV off, against 0.58 eV for predicting none, with barriers that were 0.16 eV too low on average, and nearly 0.4 eV on ZnS, ZnTe and CdTe. The difference between two contacts on one III–V crystal was worse than predicting none, and so was that between two nitrides or other such compounds on Si or Ge. On Ge, counting a later comparison, six of the seven contacts that were calculated under 0.35 eV measure 0.49 to 0.60. The ordered alloys, InAs, GaSb, AlSb, AlP, BP, BAs, BeTe, CdSe, the polar faces of CdS, compound contacts on any of these but Si and Ge, hole barriers, interface energies and the effect of changing the face are unchecked.", "properties": {"electron barrier": {"bar": "missed, with an error in a change of 0.42 eV, against a bar of 0.40 and 1.50 for predicting no change, once two partly finished cases are counted", "least_change_taken_as_resolved": "0.45 eV"}}, "failed": {"a barrier's change between two contacts on one III–V crystal": "an error in a change of 0.22 eV, against a bar of 0.40 and 0.17 for predicting no change", "a barrier's change between two nitrides or other such compounds on Si or Ge": "an error in a change of 0.36 eV, against a bar of 0.40 and 0.26 for predicting no change"}}, "notes": ["arsenic's chemical potential is against its layers as r²SCAN relaxed them, which lie much further apart than in grey arsenic", "every interface is clean and at 0 K; the search lets the outer 3 to 4 Å of each crystal mix, which for a reactive metal can take up most or all of the contact, as that may be only 11 Å thick", "the search is short and can miss the lowest arrangement, and the barriers have no image lowering or band bending", "the k-mesh is shifted to leave out the zone's centre, so states at a band's very edge aren't sampled; a negative barrier means that the Fermi level lies in the band, and its size is rough", "VASP supplied the band edges' small steps from the k-mesh to the true extrema, and the spin–orbit shift", "the two mixed elements' chemical potentials differ as the energies of formation of InAs and InP do, or as nearly as the contact allows", "In₂AsP is an ordered crystal, which stands for the alloy with equal parts"], "caution": "Some of these results are doubtful; see the notes after them.", "electron_barrier_eV": 0.06, "hole_barrier_eV": 0.69, "hse06_band_gap_eV": 0.75, "interface_energy_J_per_m2": 0.69, "interface_energy_with_no_reservoir_J_per_m2": 1.27, "values_are": "means over the cells", "cells_without_a_result": 0, "barrier_standard_error_eV": 0.07, "barrier_standard_error_is": "from the 0.14 eV by which such a contact's cells usually scatter", "chemical_potentials_against_the_elements_eV": {"In": -0.37, "As": -0.39, "P": -0.37, "Pt": -0.69, "Si": -0.69}, "cells": [{"contact_face": "(100)", "contact_strains_percent": [1.0, -0.2], "area_angstrom2": 108.3, "formula": "As31In61P30Pt50Si40", "electron_barrier_eV": -0.03, "hole_barrier_eV": 0.78, "interface_energy_J_per_m2": 0.67, "rough_electron_barriers_at_the_semiconductors_upper_and_lower_faces_from_the_field_in_its_middle_eV": [0.15, -0.21], "k_mesh": [4, 2, 1], "largest_force_eV_per_angstrom": 0.063, "relaxation_settled": true, "thickest_mixed_layer_angstrom": 0.0, "contact_atoms": 90, "contact_atoms_over_3.6_angstrom_from_the_semiconductors": 57, "structure_from_the_learned_potential": {"lattice_angstrom": [[4.247, 4.248, 0.0], [-12.742, 12.744, 0.0], [-5.048, 3.956, 43.257]], "species": ["Pt", "Pt", "Pt", "Pt", "Pt", "Pt", "Pt", "Pt", "Pt", "Pt", "Si", "Si", "Si", "Si", "Si", "Si", "Si", "Si", "Si", "Si", "Pt", "Pt", "Pt", "Pt", "Pt", "Pt", "Pt", "Pt", "Pt", "Pt", "P", "P", "P", "P", "P", "P", "In", "In", "In", "In", "In", "In", "As", "As", "As", "As", "As", "As", "In", "In", "In", "In", "In", "In", "P", "P", "P", "P", "P", "P", "In", "In", "In", "In", "In", "In", "As", "As", "As", "As", "As", "As", "In", "In", "In", "In", "In", "In", "P", "P", "P", "P", "P", "P", "In", "In", "In", "In", "In", "In", "As", "As", "As", "As", "As", "As", "In", "In", "In", "In", "In", "In", "P", "P", "P", "P", "P", "P", "In", "In", "In", "In", "In", "In", "As", "As", "As", "As", "As", "As", "In", "In", "In", "In", "In", "In", "P", "P", "P", "P", "P", "P", "In", "In", "In", "In", "In", "In", "As", "As", "As", "As", "As", "As", "In", "In", "In", "In", "In", "In", "In", "As", "Pt", "Pt", "Pt", "Pt", "Pt", "Pt", "Pt", "Pt", "Pt", "Pt", "Si", "Si", "Si", "Si", "Si", "Si", "Si", "Si", "Si", "Si", "Pt", "Pt", "Pt", "Pt", "Pt", "Pt", "Pt", "Pt", "Pt", "Pt", "Si", "Si", "Si", "Si", "Si", "Si", "Si", "Si", "Si", "Si", "Pt", "Pt", "Pt", "Pt", "Pt", "Pt", "Pt", "Pt", "Pt", "Pt", "Si", "Si", "Si", "Si", "Si", "Si", "Si", "Si", "Si", "Si"], "cartesian_positions_angstrom": [[-2.63, 2.753, -17.817], [-7.733, 7.846, -17.742], [-5.173, 5.304, -17.727], [-0.067, 0.204, -17.74], [-10.269, 10.354, -17.637], [-7.382, 10.818, -17.68], [-9.885, 13.388, -17.645], [0.276, 3.125, -17.696], [-2.288, 5.768, -17.662], [-4.81, 8.216, -17.566], [-5.155, 10.448, -16.704], [-0.058, 5.355, -16.752], [2.474, 2.99, -16.613], [-2.574, 8.008, -16.54], [-7.694, 13.019, -16.512], [-11.078, 12.367, -15.814], [-8.516, 9.644, -15.801], [-3.364, 4.616, -15.83], [-0.923, 2.208, -15.74], [-5.952, 7.258, -15.622], [1.059, 6.623, -15.14], [-3.986, 11.651, -15.04], [-9.513, 14.072, -14.998], [-1.289, 9.296, -14.939], [-6.832, 11.188, -14.95], [-1.76, 6.245, -14.953], [-6.529, 14.432, -14.893], [3.726, 4.287, -14.917], [0.709, 3.75, -14.909], [-4.251, 8.766, -14.776], [1.072, 1.652, -13.901], [-3.879, 6.468, -13.833], [-8.772, 10.713, -13.536], [-5.2, 10.603, -13.331], [-8.179, 14.763, -13.23], [-0.221, 6.623, -13.22], [0.111, 4.26, -12.262], [-8.457, 8.55, -12.192], [0.018, 0.039, -12.026], [-4.236, 8.451, -12.008], [-4.261, 4.574, -11.972], [-8.552, 12.656, -11.845], [-2.021, 4.249, -10.602], [2.108, 4.276, -10.547], [-6.405, 8.443, -10.54], [-2.138, 8.569, -10.459], [-6.299, 12.706, -10.498], [-10.677, 12.739, -10.376], [-6.366, 10.594, -8.962], [-10.626, 10.559, -8.921], [-2.098, 6.352, -8.977], [-2.144, 10.655, -8.896], [2.128, 2.174, -8.931], [2.117, 6.409, -8.974], [-4.247, 10.62, -7.501], [-8.495, 10.62, -7.501], [0.0, 6.372, -7.501], [-4.247, 6.372, -7.501], [-8.495, 14.868, -7.501], [0.0, 2.124, -7.501], [-4.247, 12.744, -6.048], [-8.495, 12.744, -6.048], [0.0, 8.496, -6.048], [-4.247, 8.496, -6.048], [0.0, 0.0, -6.048], [0.0, 4.248, -6.048], [-6.371, 12.744, -4.501], [-10.618, 12.744, -4.501], [-2.124, 8.496, -4.501], [-6.371, 8.496, -4.501], [2.124, 4.248, -4.501], [-2.124, 4.248, -4.501], [-6.371, 10.62, -2.952], [-10.618, 10.62, -2.952], [-2.124, 6.372, -2.952], [-2.124, 10.62, -2.952], [2.124, 2.124, -2.952], [2.124, 6.372, -2.952], [-4.247, 10.62, -1.5], [-8.495, 10.62, -1.5], [0.0, 6.372, -1.5], [-4.247, 6.372, -1.5], [-8.495, 14.868, -1.5], [0.0, 2.124, -1.5], [-4.247, 12.744, -0.047], [-8.495, 12.744, -0.047], [0.0, 8.496, -0.047], [-4.247, 8.496, -0.047], [0.0, 0.0, -0.047], [0.0, 4.248, -0.047], [-6.371, 12.744, 1.5], [-10.618, 12.744, 1.5], [-2.124, 8.496, 1.5], [-6.371, 8.496, 1.5], [2.124, 4.248, 1.5], [-2.124, 4.248, 1.5], [-6.371, 10.62, 3.048], [-10.618, 10.62, 3.048], [-2.124, 6.372, 3.048], [-2.124, 10.62, 3.048], [2.124, 2.124, 3.048], [2.124, 6.372, 3.048], [-4.247, 10.62, 4.501], [-8.495, 10.62, 4.501], [0.0, 6.372, 4.501], [-4.247, 6.372, 4.501], [-8.495, 14.868, 4.501], [0.0, 2.124, 4.501], [-4.247, 12.744, 5.954], [-8.495, 12.744, 5.954], [0.0, 8.496, 5.954], [-4.247, 8.496, 5.954], [0.0, 0.0, 5.954], [0.0, 4.248, 5.954], [-6.371, 12.744, 7.501], [-10.618, 12.744, 7.501], [-2.124, 8.496, 7.501], [-6.371, 8.496, 7.501], [2.124, 4.248, 7.501], [-2.124, 4.248, 7.501], [-6.375, 10.622, 9.038], [-10.636, 10.61, 9.038], [-2.101, 6.37, 9.036], [-2.139, 10.629, 9.038], [2.103, 2.128, 9.059], [2.126, 6.37, 9.075], [-4.234, 6.402, 10.443], [-8.504, 10.587, 10.466], [-4.26, 10.673, 10.482], [-8.505, 14.784, 10.493], [-0.008, 6.35, 10.552], [-0.002, 2.15, 10.575], [-8.449, 16.922, 11.893], [-4.249, 8.539, 11.878], [-4.267, 4.299, 11.892], [-8.46, 12.64, 11.974], [-8.514, 8.53, 11.998], [-0.017, 4.267, 12.106], [-2.126, 8.638, 13.459], [2.241, 4.137, 13.501], [-6.318, 8.38, 13.465], [-10.623, 12.544, 13.545], [-6.394, 12.776, 13.578], [-2.28, 4.388, 13.608], [-5.942, 10.52, 14.938], [-10.539, 14.678, 15.025], [-2.52, 6.621, 15.085], [-6.113, 6.341, 15.267], [-6.916, 14.887, 15.348], [0.892, 7.424, 15.698], [3.231, 5.098, 15.768], [-8.528, 8.628, 16.069], [-4.008, 10.542, 17.057], [-4.313, 7.433, 17.095], [-8.978, 15.462, 17.135], [-9.399, 12.598, 17.252], [0.728, 2.364, 17.248], [-1.358, 7.827, 17.274], [-6.503, 13.057, 17.33], [-1.807, 4.965, 17.337], [-6.925, 10.089, 17.375], [1.071, 5.39, 17.415], [-11.638, 12.856, 17.921], [-6.519, 7.809, 17.924], [-4.054, 5.263, 17.97], [-1.472, 2.765, 18.118], [-9.161, 10.44, 18.102], [-3.12, 8.827, 18.678], [2.025, 3.668, 18.809], [-8.219, 13.86, 18.915], [-5.639, 11.379, 18.92], [-0.574, 6.267, 18.995], [-3.391, 11.04, 19.866], [-8.516, 16.147, 19.906], [-0.895, 8.55, 19.966], [-4.737, 7.22, 19.929], [0.337, 2.129, 20.03], [-5.964, 13.61, 20.057], [1.674, 5.952, 20.092], [-9.864, 12.294, 20.077], [-2.186, 4.663, 20.117], [-7.298, 9.774, 20.098], [-7.641, 11.979, 20.974], [-10.184, 14.516, 20.921], [0.032, 4.314, 21.003], [-2.546, 6.896, 20.906], [-5.052, 9.408, 20.88], [-11.055, 11.094, 21.788], [-0.84, 0.879, 21.761], [-3.41, 3.44, 21.789], [-5.935, 6.013, 21.694], [-8.497, 8.533, 21.764], [-6.49, 13.107, 22.782], [-9.046, 15.649, 22.728], [1.169, 5.475, 22.838], [-1.403, 8.031, 22.723], [-3.929, 10.562, 22.678], [-9.404, 12.718, 22.871], [0.779, 2.514, 22.813], [-1.756, 5.066, 22.87], [-4.303, 7.626, 22.752], [-6.861, 10.165, 22.836], [-9.085, 10.489, 23.796], [-11.629, 13.017, 23.795], [-1.438, 2.836, 23.846], [-3.99, 5.395, 23.762], [-6.517, 7.928, 23.741], [-8.211, 13.829, 24.637], [1.979, 3.644, 24.594], [-0.548, 6.207, 24.632], [-3.111, 8.747, 24.544], [-5.66, 11.318, 24.58]]}, "structure_relaxed_in_r2scan": {"lattice_angstrom": [[4.247, 4.248, 0.0], [-12.742, 12.744, 0.0], [-5.046, 3.943, 43.222]], "species": ["Pt", "Pt", "Pt", "Pt", "Pt", "Pt", "Pt", "Pt", "Pt", "Pt", "Si", "Si", "Si", "Si", "Si", "Si", "Si", "Si", "Si", "Si", "Pt", "Pt", "Pt", "Pt", "Pt", "Pt", "Pt", "Pt", "Pt", "Pt", "P", "P", "P", "P", "P", "P", "In", "In", "In", "In", "In", "In", "As", "As", "As", "As", "As", "As", "In", "In", "In", "In", "In", "In", "P", "P", "P", "P", "P", "P", "In", "In", "In", "In", "In", "In", "As", "As", "As", "As", "As", "As", "In", "In", "In", "In", "In", "In", "P", "P", "P", "P", "P", "P", "In", "In", "In", "In", "In", "In", "As", "As", "As", "As", "As", "As", "In", "In", "In", "In", "In", "In", "P", "P", "P", "P", "P", "P", "In", "In", "In", "In", "In", "In", "As", "As", "As", "As", "As", "As", "In", "In", "In", "In", "In", "In", "P", "P", "P", "P", "P", "P", "In", "In", "In", "In", "In", "In", "As", "As", "As", "As", "As", "As", "In", "In", "In", "In", "In", "In", "In", "As", "Pt", "Pt", "Pt", "Pt", "Pt", "Pt", "Pt", "Pt", "Pt", "Pt", "Si", "Si", "Si", "Si", "Si", "Si", "Si", "Si", "Si", "Si", "Pt", "Pt", "Pt", "Pt", "Pt", "Pt", "Pt", "Pt", "Pt", "Pt", "Si", "Si", "Si", "Si", "Si", "Si", "Si", "Si", "Si", "Si", "Pt", "Pt", "Pt", "Pt", "Pt", "Pt", "Pt", "Pt", "Pt", "Pt", "Si", "Si", "Si", "Si", "Si", "Si", "Si", "Si", "Si", "Si"], "cartesian_positions_angstrom": [[-2.62, 2.728, -17.822], [-7.716, 7.804, -17.697], [-5.138, 5.254, -17.724], [-0.032, 0.205, -17.779], [-10.246, 10.327, -17.596], [-7.356, 10.76, -17.679], [-9.877, 13.374, -17.615], [0.268, 3.153, -17.702], [-2.288, 5.773, -17.657], [-4.818, 8.206, -17.532], [-5.162, 10.434, -16.655], [-0.066, 5.368, -16.726], [2.501, 3.015, -16.641], [-2.566, 8.017, -16.533], [-7.697, 13.02, -16.482], [-11.092, 12.414, -15.786], [-8.536, 9.627, -15.793], [-3.415, 4.626, -15.833], [-0.921, 2.31, -15.725], [-5.986, 7.31, -15.563], [1.076, 6.646, -15.133], [-4.009, 11.658, -14.984], [-9.467, 14.138, -14.968], [-1.33, 9.351, -14.896], [-6.929, 11.232, -14.945], [-1.769, 6.263, -14.94], [-6.592, 14.497, -14.847], [3.707, 4.389, -14.958], [0.772, 3.759, -14.904], [-4.233, 8.741, -14.744], [1.109, 1.647, -13.896], [-3.87, 6.441, -13.813], [-8.836, 10.764, -13.541], [-5.301, 10.5, -13.385], [-8.184, 14.685, -13.144], [-0.202, 6.66, -13.223], [0.127, 4.305, -12.3], [-8.443, 8.511, -12.334], [-0.025, 0.019, -12.096], [-4.224, 8.453, -11.996], [-4.298, 4.595, -11.965], [-8.538, 12.599, -11.757], [-2.027, 4.241, -10.635], [2.107, 4.276, -10.547], [-6.427, 8.421, -10.576], [-2.143, 8.56, -10.436], [-6.235, 12.673, -10.518], [-10.73, 12.736, -10.389], [-6.358, 10.566, -8.978], [-10.627, 10.542, -8.944], [-2.096, 6.321, -8.989], [-2.147, 10.661, -8.9], [2.13, 2.16, -8.94], [2.116, 6.412, -8.985], [-4.247, 10.62, -7.501], [-8.495, 10.62, -7.501], [0.0, 6.372, -7.501], [-4.247, 6.372, -7.501], [-8.495, 14.868, -7.501], [0.0, 2.124, -7.501], [-4.247, 12.744, -6.048], [-8.495, 12.744, -6.048], [0.0, 8.496, -6.048], [-4.247, 8.496, -6.048], [0.0, 0.0, -6.048], [0.0, 4.248, -6.048], [-6.371, 12.744, -4.501], [-10.618, 12.744, -4.501], [-2.124, 8.496, -4.501], [-6.371, 8.496, -4.501], [2.124, 4.248, -4.501], [-2.124, 4.248, -4.501], [-6.371, 10.62, -2.952], [-10.618, 10.62, -2.952], [-2.124, 6.372, -2.952], [-2.124, 10.62, -2.952], [2.124, 2.124, -2.952], [2.124, 6.372, -2.952], [-4.247, 10.62, -1.5], [-8.495, 10.62, -1.5], [0.0, 6.372, -1.5], [-4.247, 6.372, -1.5], [-8.495, 14.868, -1.5], [0.0, 2.124, -1.5], [-4.247, 12.744, -0.047], [-8.495, 12.744, -0.047], [0.0, 8.496, -0.047], [-4.247, 8.496, -0.047], [0.0, 0.0, -0.047], [0.0, 4.248, -0.047], [-6.371, 12.744, 1.5], [-10.618, 12.744, 1.5], [-2.124, 8.496, 1.5], [-6.371, 8.496, 1.5], [2.124, 4.248, 1.5], [-2.124, 4.248, 1.5], [-6.371, 10.62, 3.048], [-10.618, 10.62, 3.048], [-2.124, 6.372, 3.048], [-2.124, 10.62, 3.048], [2.124, 2.124, 3.048], [2.124, 6.372, 3.048], [-4.247, 10.62, 4.501], [-8.495, 10.62, 4.501], [0.0, 6.372, 4.501], [-4.247, 6.372, 4.501], [-8.495, 14.868, 4.501], [0.0, 2.124, 4.501], [-4.247, 12.744, 5.954], [-8.495, 12.744, 5.954], [0.0, 8.496, 5.954], [-4.247, 8.496, 5.954], [0.0, 0.0, 5.954], [0.0, 4.248, 5.954], [-6.371, 12.744, 7.501], [-10.618, 12.744, 7.501], [-2.124, 8.496, 7.501], [-6.371, 8.496, 7.501], [2.124, 4.248, 7.501], [-2.124, 4.248, 7.501], [-6.374, 10.622, 9.035], [-10.655, 10.607, 9.034], [-2.097, 6.373, 9.048], [-2.127, 10.63, 9.048], [2.096, 2.133, 9.077], [2.133, 6.368, 9.096], [-4.225, 6.412, 10.46], [-8.518, 10.596, 10.439], [-4.264, 10.688, 10.477], [-8.508, 14.797, 10.501], [-0.01, 6.381, 10.568], [-0.002, 2.16, 10.606], [-8.416, 16.922, 11.937], [-4.252, 8.561, 11.886], [-4.26, 4.324, 11.945], [-8.487, 12.638, 11.952], [-8.537, 8.555, 11.979], [-0.044, 4.302, 12.13], [-2.146, 8.698, 13.469], [2.228, 4.162, 13.489], [-6.34, 8.444, 13.436], [-10.584, 12.512, 13.599], [-6.428, 12.773, 13.546], [-2.283, 4.399, 13.699], [-6.001, 10.552, 14.967], [-10.641, 14.726, 15.0], [-2.607, 6.682, 15.083], [-6.128, 6.439, 15.234], [-7.068, 14.789, 15.325], [0.847, 7.36, 15.737], [3.298, 5.135, 15.711], [-8.524, 8.669, 16.019], [-4.012, 10.58, 17.054], [-4.355, 7.411, 17.12], [-9.012, 15.492, 17.109], [-9.372, 12.608, 17.327], [0.743, 2.328, 17.306], [-1.419, 7.796, 17.274], [-6.449, 13.042, 17.358], [-1.787, 4.91, 17.369], [-6.921, 10.079, 17.42], [1.144, 5.302, 17.384], [-11.637, 12.815, 17.893], [-6.547, 7.803, 17.947], [-4.06, 5.212, 17.866], [-1.472, 2.694, 18.07], [-9.152, 10.432, 18.135], [-3.151, 8.832, 18.667], [2.019, 3.634, 18.872], [-8.179, 13.867, 18.901], [-5.648, 11.36, 18.964], [-0.52, 6.236, 18.926], [-3.403, 11.013, 19.879], [-8.499, 16.092, 19.876], [-0.869, 8.523, 19.901], [-4.715, 7.205, 19.916], [0.348, 2.113, 20.062], [-5.979, 13.598, 20.076], [1.686, 5.937, 20.074], [-9.867, 12.255, 20.086], [-2.163, 4.639, 20.112], [-7.297, 9.764, 20.142], [-7.66, 11.965, 20.989], [-10.184, 14.478, 20.936], [0.04, 4.304, 20.996], [-2.52, 6.871, 20.862], [-5.058, 9.365, 20.893], [-11.075, 11.089, 21.796], [-0.847, 0.875, 21.756], [-3.393, 3.416, 21.758], [-5.902, 5.978, 21.654], [-8.51, 8.486, 21.745], [-6.484, 13.091, 22.764], [-9.074, 15.661, 22.708], [1.173, 5.466, 22.833], [-1.377, 8.007, 22.65], [-3.893, 10.518, 22.657], [-9.401, 12.725, 22.885], [0.763, 2.526, 22.82], [-1.722, 5.043, 22.873], [-4.27, 7.606, 22.722], [-6.857, 10.124, 22.846], [-9.081, 10.49, 23.792], [-11.628, 13.012, 23.804], [-1.437, 2.822, 23.859], [-3.956, 5.392, 23.736], [-6.477, 7.897, 23.723], [-8.181, 13.805, 24.625], [2.001, 3.612, 24.597], [-0.516, 6.182, 24.633], [-3.065, 8.72, 24.495], [-5.636, 11.298, 24.54]]}}, {"contact_face": "(100)", "contact_strains_percent": [4.4, -3.4], "area_angstrom2": 108.3, "formula": "As31In60P30Pt50Si41", "electron_barrier_eV": -0.0, "hole_barrier_eV": 0.75, "interface_energy_J_per_m2": 0.6, "k_mesh": [4, 2, 1], "largest_force_eV_per_angstrom": 0.073, "relaxation_settled": true, "thickest_mixed_layer_angstrom": 0.0, "contact_atoms": 91, "contact_atoms_over_3.6_angstrom_from_the_semiconductors": 57, "structure_from_the_learned_potential": {"lattice_angstrom": [[4.247, 8.496, 0.0], [-8.495, 8.496, 0.0], [2.665, -3.45, 43.238]], "species": ["Pt", "Pt", "Pt", "Pt", "Pt", "Pt", "Pt", "Pt", "Pt", "Pt", "Si", "Si", "Si", "Si", "Si", "Si", "Si", "Si", "Si", "Si", "Pt", "Pt", "Pt", "Pt", "Pt", "Pt", "Pt", "Pt", "Pt", "Pt", "P", "P", "P", "P", "P", "P", "In", "In", "In", "In", "In", "In", "As", "As", "As", "As", "As", "As", "In", "In", "In", "In", "In", "In", "P", "P", "P", "P", "P", "P", "In", "In", "In", "In", "In", "In", "As", "As", "As", "As", "As", "As", "In", "In", "In", "In", "In", "In", "P", "P", "P", "P", "P", "P", "In", "In", "In", "In", "In", "In", "As", "As", "As", "As", "As", "As", "In", "In", "In", "In", "In", "In", "P", "P", "P", "P", "P", "P", "In", "In", "In", "In", "In", "In", "As", "As", "As", "As", "As", "As", "In", "In", "In", "In", "In", "In", "P", "P", "P", "P", "P", "P", "In", "In", "In", "In", "In", "In", "As", "As", "As", "As", "As", "As", "In", "In", "In", "In", "In", "In", "As", "Si", "Pt", "Pt", "Pt", "Pt", "Pt", "Pt", "Pt", "Pt", "Pt", "Pt", "Si", "Si", "Si", "Si", "Si", "Si", "Si", "Si", "Si", "Si", "Pt", "Pt", "Pt", "Pt", "Pt", "Pt", "Pt", "Pt", "Pt", "Pt", "Si", "Si", "Si", "Si", "Si", "Si", "Si", "Si", "Si", "Si", "Pt", "Pt", "Pt", "Pt", "Pt", "Pt", "Pt", "Pt", "Pt", "Pt", "Si", "Si", "Si", "Si", "Si", "Si", "Si", "Si", "Si", "Si"], "cartesian_positions_angstrom": [[-7.048, 9.611, -17.844], [2.561, 6.949, -17.806], [-0.253, 7.966, -17.769], [-1.086, 11.36, -17.765], [-4.28, 8.641, -17.765], [0.611, 4.515, -17.716], [-6.177, 6.254, -17.732], [-5.125, 12.075, -17.748], [-3.39, 5.277, -17.718], [1.702, 10.408, -17.708], [-4.09, 14.103, -16.668], [3.476, 9.062, -16.712], [-2.472, 7.392, -16.64], [-3.318, 10.743, -16.725], [-1.605, 3.962, -16.594], [0.172, 9.881, -15.878], [-0.689, 13.307, -15.847], [-5.809, 8.418, -15.799], [1.179, 6.618, -15.777], [-6.552, 11.883, -15.642], [3.384, 7.158, -15.213], [-7.605, 9.812, -15.174], [-3.577, 8.987, -15.101], [-4.274, 12.226, -15.083], [-2.722, 5.57, -15.028], [-0.681, 7.841, -15.023], [0.06, 4.716, -14.988], [-1.575, 11.24, -14.989], [-1.876, 2.048, -14.986], [-2.361, 14.787, -14.944], [-4.556, 6.322, -13.624], [0.394, 10.902, -13.572], [-3.34, 10.724, -13.432], [-1.108, 6.161, -13.379], [-4.044, 15.037, -13.267], [-0.246, 1.955, -13.277], [-0.082, 8.68, -12.331], [-4.151, 8.451, -12.167], [0.03, 4.162, -12.062], [-4.27, 12.808, -12.08], [-4.219, 4.391, -11.951], [4.228, 8.492, -11.687], [-2.067, 8.504, -10.569], [-6.366, 12.741, -10.524], [1.925, 8.446, -10.512], [-6.226, 8.546, -10.474], [-2.146, 12.746, -10.485], [-2.081, 4.244, -10.443], [-2.128, 10.608, -8.964], [-2.108, 14.873, -8.944], [-6.357, 10.642, -8.922], [2.106, 6.367, -8.936], [2.099, 10.587, -8.948], [-2.11, 6.399, -8.956], [0.0, 10.62, -7.501], [-4.247, 6.372, -7.501], [-4.247, 10.62, -7.501], [-4.247, 14.868, -7.501], [0.0, 2.124, -7.501], [0.0, 6.372, -7.501], [0.0, 12.744, -6.048], [-4.247, 8.496, -6.048], [-4.247, 12.744, -6.048], [0.0, 0.0, -6.048], [0.0, 4.248, -6.048], [0.0, 8.496, -6.048], [-2.124, 12.744, -4.501], [-6.371, 8.496, -4.501], [-6.371, 12.744, -4.501], [2.124, 8.496, -4.501], [-2.124, 4.248, -4.501], [-2.124, 8.496, -4.501], [-2.124, 10.62, -2.952], [-2.124, 14.868, -2.952], [-6.371, 10.62, -2.952], [2.124, 6.372, -2.952], [2.124, 10.62, -2.952], [-2.124, 6.372, -2.952], [0.0, 10.62, -1.5], [-4.247, 6.372, -1.5], [-4.247, 10.62, -1.5], [-4.247, 14.868, -1.5], [0.0, 2.124, -1.5], [0.0, 6.372, -1.5], [0.0, 12.744, -0.047], [-4.247, 8.496, -0.047], [-4.247, 12.744, -0.047], [0.0, 0.0, -0.047], [0.0, 4.248, -0.047], [0.0, 8.496, -0.047], [-2.124, 12.744, 1.5], [-6.371, 8.496, 1.5], [-6.371, 12.744, 1.5], [2.124, 8.496, 1.5], [-2.124, 4.248, 1.5], [-2.124, 8.496, 1.5], [-2.124, 10.62, 3.048], [-2.124, 14.868, 3.048], [-6.371, 10.62, 3.048], [2.124, 6.372, 3.048], [2.124, 10.62, 3.048], [-2.124, 6.372, 3.048], [0.0, 10.62, 4.501], [-4.247, 6.372, 4.501], [-4.247, 10.62, 4.501], [-4.247, 14.868, 4.501], [0.0, 2.124, 4.501], [0.0, 6.372, 4.501], [0.0, 12.744, 5.954], [-4.247, 8.496, 5.954], [-4.247, 12.744, 5.954], [0.0, 0.0, 5.954], [0.0, 4.248, 5.954], [0.0, 8.496, 5.954], [-2.124, 12.744, 7.501], [-6.371, 8.496, 7.501], [-6.371, 12.744, 7.501], [2.124, 8.496, 7.501], [-2.124, 4.248, 7.501], [-2.124, 8.496, 7.501], [-2.124, 10.623, 9.043], [-2.125, 14.86, 9.055], [-6.415, 10.627, 9.064], [2.106, 6.356, 9.033], [2.169, 10.638, 9.028], [-2.124, 6.369, 9.043], [0.048, 10.643, 10.441], [-4.278, 14.827, 10.479], [-4.263, 10.583, 10.484], [-0.009, 6.319, 10.513], [-4.229, 6.342, 10.514], [-0.033, 2.219, 10.585], [0.141, 8.502, 11.823], [-0.016, -0.005, 11.864], [-4.386, 12.688, 11.935], [-4.243, 8.468, 11.949], [-0.001, 12.712, 11.961], [-0.076, 4.338, 12.18], [-1.956, 8.614, 13.348], [-2.204, 12.691, 13.39], [-6.412, 8.495, 13.412], [2.191, 8.267, 13.515], [2.111, 4.267, 13.701], [-2.334, 4.099, 13.79], [-2.32, 14.799, 14.901], [-6.872, 10.534, 15.061], [-1.727, 10.691, 15.045], [-0.941, 7.071, 15.175], [2.144, 10.228, 15.249], [2.596, 6.345, 15.423], [-4.136, 8.248, 16.031], [-3.17, 4.682, 16.046], [0.151, 11.144, 16.996], [-4.923, 6.022, 17.072], [-0.146, 1.85, 17.154], [0.85, 7.708, 17.149], [-3.645, 15.351, 17.153], [-1.113, 5.329, 17.189], [1.677, 4.176, 17.218], [-1.898, 8.857, 17.23], [-2.658, 12.102, 17.256], [-5.87, 9.505, 17.344], [3.107, 8.304, 17.839], [-4.584, 13.307, 17.86], [-1.899, 3.197, 17.938], [-3.698, 10.172, 18.077], [-2.773, 6.784, 18.057], [0.759, 5.852, 18.701], [-6.164, 7.554, 18.731], [-0.105, 9.308, 18.774], [-0.983, 12.705, 18.807], [-6.99, 10.991, 18.91], [0.799, 11.372, 19.826], [-4.323, 6.312, 19.878], [1.663, 7.956, 19.866], [-5.953, 13.121, 19.929], [-4.072, 15.498, 19.944], [-0.682, 1.888, 19.964], [-1.496, 5.275, 19.973], [-5.168, 9.684, 20.024], [-2.378, 8.679, 19.99], [-3.221, 12.087, 20.015], [-7.42, 9.011, 20.929], [0.266, 3.928, 20.903], [-0.582, 7.326, 20.868], [-1.436, 10.728, 20.88], [-2.318, 14.135, 20.887], [-4.881, 11.553, 21.688], [2.772, 6.448, 21.667], [1.92, 9.839, 21.658], [-3.17, 4.749, 21.638], [-4.021, 8.155, 21.685], [-5.811, 9.485, 22.739], [1.835, 4.377, 22.702], [0.988, 7.782, 22.668], [0.15, 11.194, 22.663], [-4.947, 6.097, 22.647], [-0.087, 2.004, 22.757], [-0.938, 5.42, 22.73], [-1.776, 8.822, 22.735], [-2.644, 12.199, 22.735], [-3.497, 15.591, 22.749], [3.215, 8.445, 23.74], [-1.877, 3.34, 23.736], [-2.717, 6.754, 23.734], [-3.581, 10.122, 23.762], [-4.427, 13.535, 23.753], [-6.97, 10.947, 24.538], [0.661, 5.868, 24.49], [-0.168, 9.278, 24.484], [-1.011, 12.64, 24.468], [-6.121, 7.562, 24.502]]}, "structure_relaxed_in_r2scan": {"lattice_angstrom": [[4.247, 8.496, 0.0], [-8.495, 8.496, 0.0], [2.656, -3.44, 43.228]], "species": ["Pt", "Pt", "Pt", "Pt", "Pt", "Pt", "Pt", "Pt", "Pt", "Pt", "Si", "Si", "Si", "Si", "Si", "Si", "Si", "Si", "Si", "Si", "Pt", "Pt", "Pt", "Pt", "Pt", "Pt", "Pt", "Pt", "Pt", "Pt", "P", "P", "P", "P", "P", "P", "In", "In", "In", "In", "In", "In", "As", "As", "As", "As", "As", "As", "In", "In", "In", "In", "In", "In", "P", "P", "P", "P", "P", "P", "In", "In", "In", "In", "In", "In", "As", "As", "As", "As", "As", "As", "In", "In", "In", "In", "In", "In", "P", "P", "P", "P", "P", "P", "In", "In", "In", "In", "In", "In", "As", "As", "As", "As", "As", "As", "In", "In", "In", "In", "In", "In", "P", "P", "P", "P", "P", "P", "In", "In", "In", "In", "In", "In", "As", "As", "As", "As", "As", "As", "In", "In", "In", "In", "In", "In", "P", "P", "P", "P", "P", "P", "In", "In", "In", "In", "In", "In", "As", "As", "As", "As", "As", "As", "In", "In", "In", "In", "In", "In", "As", "Si", "Pt", "Pt", "Pt", "Pt", "Pt", "Pt", "Pt", "Pt", "Pt", "Pt", "Si", "Si", "Si", "Si", "Si", "Si", "Si", "Si", "Si", "Si", "Pt", "Pt", "Pt", "Pt", "Pt", "Pt", "Pt", "Pt", "Pt", "Pt", "Si", "Si", "Si", "Si", "Si", "Si", "Si", "Si", "Si", "Si", "Pt", "Pt", "Pt", "Pt", "Pt", "Pt", "Pt", "Pt", "Pt", "Pt", "Si", "Si", "Si", "Si", "Si", "Si", "Si", "Si", "Si", "Si"], "cartesian_positions_angstrom": [[-7.045, 9.644, -17.865], [2.547, 6.942, -17.78], [-0.236, 8.007, -17.791], [-1.079, 11.395, -17.8], [-4.289, 8.662, -17.732], [0.601, 4.561, -17.744], [-6.15, 6.293, -17.74], [-5.139, 12.093, -17.714], [-3.398, 5.279, -17.721], [1.691, 10.397, -17.709], [-4.062, 14.126, -16.674], [3.471, 9.047, -16.721], [-2.484, 7.402, -16.653], [-3.303, 10.783, -16.72], [-1.637, 3.955, -16.584], [0.194, 9.854, -15.875], [-0.691, 13.309, -15.844], [-5.797, 8.423, -15.754], [1.176, 6.624, -15.73], [-6.551, 11.868, -15.616], [3.37, 7.11, -15.186], [-7.603, 9.804, -15.193], [-3.58, 9.034, -15.077], [-4.292, 12.229, -15.048], [-2.744, 5.611, -15.025], [-0.694, 7.831, -15.043], [0.049, 4.708, -15.01], [-1.536, 11.234, -15.029], [-1.854, 2.037, -14.972], [-2.362, 14.792, -14.948], [-4.586, 6.258, -13.596], [0.411, 10.908, -13.574], [-3.308, 10.736, -13.437], [-1.122, 6.143, -13.394], [-4.063, 15.046, -13.253], [-0.198, 1.936, -13.281], [-0.064, 8.673, -12.376], [-4.179, 8.436, -12.241], [0.066, 4.161, -12.093], [-4.281, 12.802, -12.101], [-4.23, 4.355, -11.938], [4.219, 8.488, -11.675], [-2.084, 8.496, -10.61], [-6.358, 12.74, -10.518], [1.913, 8.447, -10.513], [-6.216, 8.543, -10.492], [-2.165, 12.735, -10.483], [-2.057, 4.245, -10.472], [-2.13, 10.585, -8.979], [-2.106, 14.872, -8.958], [-6.357, 10.628, -8.93], [2.108, 6.369, -8.942], [2.1, 10.596, -8.962], [-2.107, 6.4, -8.978], [0.0, 10.62, -7.501], [-4.247, 6.372, -7.501], [-4.247, 10.62, -7.501], [-4.247, 14.868, -7.501], [0.0, 2.124, -7.501], [0.0, 6.372, -7.501], [0.0, 12.744, -6.048], [-4.247, 8.496, -6.048], [-4.247, 12.744, -6.048], [0.0, 0.0, -6.048], [0.0, 4.248, -6.048], [0.0, 8.496, -6.048], [-2.124, 12.744, -4.501], [-6.371, 8.496, -4.501], [-6.371, 12.744, -4.501], [2.124, 8.496, -4.501], [-2.124, 4.248, -4.501], [-2.124, 8.496, -4.501], [-2.124, 10.62, -2.952], [-2.124, 14.868, -2.952], [-6.371, 10.62, -2.952], [2.124, 6.372, -2.952], [2.124, 10.62, -2.952], [-2.124, 6.372, -2.952], [0.0, 10.62, -1.5], [-4.247, 6.372, -1.5], [-4.247, 10.62, -1.5], [-4.247, 14.868, -1.5], [0.0, 2.124, -1.5], [0.0, 6.372, -1.5], [0.0, 12.744, -0.047], [-4.247, 8.496, -0.047], [-4.247, 12.744, -0.047], [0.0, 0.0, -0.047], [0.0, 4.248, -0.047], [0.0, 8.496, -0.047], [-2.124, 12.744, 1.5], [-6.371, 8.496, 1.5], [-6.371, 12.744, 1.5], [2.124, 8.496, 1.5], [-2.124, 4.248, 1.5], [-2.124, 8.496, 1.5], [-2.124, 10.62, 3.048], [-2.124, 14.868, 3.048], [-6.371, 10.62, 3.048], [2.124, 6.372, 3.048], [2.124, 10.62, 3.048], [-2.124, 6.372, 3.048], [0.0, 10.62, 4.501], [-4.247, 6.372, 4.501], [-4.247, 10.62, 4.501], [-4.247, 14.868, 4.501], [0.0, 2.124, 4.501], [0.0, 6.372, 4.501], [0.0, 12.744, 5.954], [-4.247, 8.496, 5.954], [-4.247, 12.744, 5.954], [0.0, 0.0, 5.954], [0.0, 4.248, 5.954], [0.0, 8.496, 5.954], [-2.124, 12.744, 7.501], [-6.371, 8.496, 7.501], [-6.371, 12.744, 7.501], [2.124, 8.496, 7.501], [-2.124, 4.248, 7.501], [-2.124, 8.496, 7.501], [-2.123, 10.624, 9.046], [-2.129, 14.856, 9.064], [-6.419, 10.63, 9.073], [2.12, 6.356, 9.042], [2.193, 10.641, 9.041], [-2.113, 6.367, 9.051], [0.051, 10.659, 10.423], [-4.274, 14.822, 10.494], [-4.266, 10.594, 10.485], [0.004, 6.34, 10.512], [-4.229, 6.349, 10.507], [-0.014, 2.253, 10.61], [0.126, 8.534, 11.816], [-0.017, 0.007, 11.871], [-4.394, 12.684, 11.968], [-4.239, 8.474, 11.942], [0.002, 12.716, 11.959], [-0.049, 4.389, 12.223], [-1.961, 8.639, 13.359], [-2.197, 12.69, 13.388], [-6.404, 8.479, 13.413], [2.173, 8.304, 13.491], [2.125, 4.286, 13.772], [-2.317, 4.113, 13.754], [-2.37, 14.791, 14.904], [-6.887, 10.506, 15.063], [-1.744, 10.706, 15.078], [-0.965, 7.126, 15.227], [2.184, 10.271, 15.22], [2.664, 6.441, 15.42], [-4.136, 8.25, 15.981], [-3.165, 4.675, 16.014], [0.157, 11.128, 16.984], [-4.923, 6.02, 17.051], [-0.135, 1.865, 17.162], [0.869, 7.668, 17.161], [-3.642, 15.364, 17.18], [-1.128, 5.329, 17.206], [1.692, 4.187, 17.271], [-1.911, 8.829, 17.294], [-2.697, 12.092, 17.296], [-5.833, 9.488, 17.339], [3.099, 8.316, 17.794], [-4.566, 13.338, 17.934], [-1.899, 3.196, 17.893], [-3.694, 10.152, 18.1], [-2.794, 6.754, 18.037], [0.728, 5.848, 18.733], [-6.157, 7.547, 18.762], [-0.098, 9.296, 18.779], [-0.966, 12.702, 18.783], [-6.981, 10.95, 18.899], [0.821, 11.365, 19.787], [-4.313, 6.307, 19.87], [1.672, 7.952, 19.852], [-5.962, 13.118, 19.94], [-4.078, 15.443, 19.947], [-0.663, 1.839, 19.953], [-1.503, 5.263, 19.976], [-5.162, 9.684, 20.037], [-2.365, 8.671, 20.044], [-3.226, 12.071, 20.054], [-7.424, 8.974, 20.918], [0.245, 3.908, 20.888], [-0.585, 7.309, 20.869], [-1.429, 10.728, 20.862], [-2.321, 14.122, 20.883], [-4.903, 11.547, 21.696], [2.767, 6.44, 21.663], [1.912, 9.838, 21.634], [-3.174, 4.731, 21.628], [-4.041, 8.141, 21.681], [-5.829, 9.457, 22.732], [1.81, 4.356, 22.683], [0.98, 7.763, 22.644], [0.127, 11.166, 22.638], [-4.957, 6.062, 22.621], [-0.091, 2.029, 22.745], [-0.928, 5.424, 22.738], [-1.783, 8.82, 22.769], [-2.644, 12.197, 22.76], [-3.482, 15.619, 22.753], [3.222, 8.461, 23.723], [-1.882, 3.359, 23.723], [-2.702, 6.754, 23.738], [-3.582, 10.122, 23.763], [-4.424, 13.544, 23.735], [-6.987, 10.982, 24.54], [0.66, 5.893, 24.479], [-0.154, 9.318, 24.468], [-1.007, 12.655, 24.472], [-6.131, 7.588, 24.511]]}}, {"contact_face": "(100)", "contact_strains_percent": [5.1, -4.2], "area_angstrom2": 108.3, "formula": "As30In61P27Pt60Si50", "electron_barrier_eV": 0.14, "hole_barrier_eV": 0.61, "interface_energy_J_per_m2": 0.77, "rough_electron_barriers_at_the_semiconductors_upper_and_lower_faces_from_the_field_in_its_middle_eV": [0.08, 0.21], "k_mesh": [4, 2, 1], "largest_force_eV_per_angstrom": 0.107, "relaxation_settled": true, "thickest_mixed_layer_angstrom": 0.0, "contact_atoms": 110, "contact_atoms_over_3.6_angstrom_from_the_semiconductors": 75, "structure_from_the_learned_potential": {"lattice_angstrom": [[4.247, 8.496, 0.0], [-8.495, 8.496, 0.0], [-4.306, 4.36, 45.467]], "species": ["Pt", "Pt", "Pt", "Pt", "Pt", "Pt", "Pt", "Pt", "Pt", "Pt", "Si", "Si", "Si", "Si", "Si", "Si", "Si", "Si", "Si", "Si", "Pt", "Pt", "Pt", "Pt", "Pt", "Pt", "Pt", "Pt", "Pt", "Pt", "P", "P", "P", "In", "In", "In", "In", "In", "In", "As", "As", "As", "As", "As", "As", "In", "In", "In", "In", "In", "In", "P", "P", "P", "P", "P", "P", "In", "In", "In", "In", "In", "In", "As", "As", "As", "As", "As", "As", "In", "In", "In", "In", "In", "In", "P", "P", "P", "P", "P", "P", "In", "In", "In", "In", "In", "In", "As", "As", "As", "As", "As", "As", "In", "In", "In", "In", "In", "In", "P", "P", "P", "P", "P", "P", "In", "In", "In", "In", "In", "In", "As", "As", "As", "As", "As", "As", "In", "In", "In", "In", "In", "In", "P", "P", "P", "P", "P", "P", "In", "In", "In", "In", "In", "In", "As", "As", "As", "As", "As", "As", "In", "In", "In", "In", "In", "In", "In", "Pt", "Pt", "Pt", "Pt", "Pt", "Pt", "Pt", "Pt", "Pt", "Pt", "Si", "Si", "Si", "Si", "Si", "Si", "Si", "Si", "Si", "Si", "Pt", "Pt", "Pt", "Pt", "Pt", "Pt", "Pt", "Pt", "Pt", "Pt", "Si", "Si", "Si", "Si", "Si", "Si", "Si", "Si", "Si", "Si", "Pt", "Pt", "Pt", "Pt", "Pt", "Pt", "Pt", "Pt", "Pt", "Pt", "Si", "Si", "Si", "Si", "Si", "Si", "Si", "Si", "Si", "Si", "Pt", "Pt", "Pt", "Pt", "Pt", "Pt", "Pt", "Pt", "Pt", "Pt", "Si", "Si", "Si", "Si", "Si", "Si", "Si", "Si", "Si", "Si"], "cartesian_positions_angstrom": [[-1.942, 10.777, -17.284], [-2.794, 3.982, -17.298], [-4.463, 15.927, -17.291], [-5.343, 9.094, -17.211], [-6.08, 6.286, -17.23], [0.619, 5.692, -17.174], [0.72, 9.654, -17.231], [-5.204, 13.116, -17.132], [-0.141, 2.9, -17.034], [-2.7, 7.949, -17.035], [-3.003, 12.792, -16.178], [-3.948, 5.899, -16.18], [-0.499, 7.665, -16.17], [-6.463, 11.126, -16.11], [2.897, 9.371, -16.15], [-6.844, 7.636, -15.332], [-0.328, 10.666, -15.24], [-1.078, 4.152, -15.142], [2.18, 5.863, -15.107], [-3.6, 9.008, -15.045], [-2.537, 11.069, -14.583], [-3.42, 4.11, -14.574], [3.619, 7.708, -14.531], [0.925, 8.819, -14.509], [-5.087, 12.4, -14.46], [-1.695, 14.021, -14.475], [-5.874, 9.611, -14.436], [-0.094, 6.166, -14.324], [-0.193, 2.095, -14.177], [-3.179, 6.898, -14.137], [-3.848, 14.308, -13.565], [1.814, 10.743, -13.484], [-4.204, 10.729, -12.97], [-0.015, 4.265, -12.33], [-4.289, 4.89, -12.196], [-0.017, 7.957, -12.18], [-0.052, 0.279, -12.107], [-4.291, 8.197, -12.054], [-4.329, 12.887, -11.479], [-2.144, 4.293, -10.644], [-2.086, 8.445, -10.575], [-6.43, 8.452, -10.531], [2.063, 8.495, -10.547], [-1.965, 12.761, -10.426], [1.856, 4.282, -10.396], [-2.089, 10.561, -8.963], [-2.126, 14.88, -8.903], [-6.376, 10.588, -8.949], [2.114, 6.456, -8.916], [2.093, 10.671, -9.022], [-2.108, 6.332, -8.975], [0.0, 10.62, -7.501], [-4.247, 6.372, -7.501], [-4.247, 10.62, -7.501], [-4.247, 14.868, -7.501], [0.0, 2.124, -7.501], [0.0, 6.372, -7.501], [0.0, 12.744, -6.048], [-4.247, 8.496, -6.048], [-4.247, 12.744, -6.048], [0.0, 0.0, -6.048], [0.0, 4.248, -6.048], [0.0, 8.496, -6.048], [-2.124, 12.744, -4.501], [-6.371, 8.496, -4.501], [-6.371, 12.744, -4.501], [2.124, 8.496, -4.501], [-2.124, 4.248, -4.501], [-2.124, 8.496, -4.501], [-2.124, 10.62, -2.952], [-2.124, 14.868, -2.952], [-6.371, 10.62, -2.952], [2.124, 6.372, -2.952], [2.124, 10.62, -2.952], [-2.124, 6.372, -2.952], [0.0, 10.62, -1.5], [-4.247, 6.372, -1.5], [-4.247, 10.62, -1.5], [-4.247, 14.868, -1.5], [0.0, 2.124, -1.5], [0.0, 6.372, -1.5], [0.0, 12.744, -0.047], [-4.247, 8.496, -0.047], [-4.247, 12.744, -0.047], [0.0, 0.0, -0.047], [0.0, 4.248, -0.047], [0.0, 8.496, -0.047], [-2.124, 12.744, 1.5], [-6.371, 8.496, 1.5], [-6.371, 12.744, 1.5], [2.124, 8.496, 1.5], [-2.124, 4.248, 1.5], [-2.124, 8.496, 1.5], [-2.124, 10.62, 3.048], [-2.124, 14.868, 3.048], [-6.371, 10.62, 3.048], [2.124, 6.372, 3.048], [2.124, 10.62, 3.048], [-2.124, 6.372, 3.048], [0.0, 10.62, 4.501], [-4.247, 6.372, 4.501], [-4.247, 10.62, 4.501], [-4.247, 14.868, 4.501], [0.0, 2.124, 4.501], [0.0, 6.372, 4.501], [0.0, 12.744, 5.954], [-4.247, 8.496, 5.954], [-4.247, 12.744, 5.954], [0.0, 0.0, 5.954], [0.0, 4.248, 5.954], [0.0, 8.496, 5.954], [-2.124, 12.744, 7.501], [-6.371, 8.496, 7.501], [-6.371, 12.744, 7.501], [2.124, 8.496, 7.501], [-2.124, 4.248, 7.501], [-2.124, 8.496, 7.501], [-2.103, 10.618, 9.034], [-2.148, 14.875, 9.052], [-6.394, 10.623, 9.052], [2.136, 6.367, 9.049], [2.121, 10.626, 9.044], [-2.124, 6.363, 9.044], [-4.235, 10.656, 10.445], [0.005, 6.302, 10.495], [-4.25, 6.355, 10.489], [0.014, 10.566, 10.516], [-4.26, 14.931, 10.536], [-0.031, 2.126, 10.53], [-4.268, 8.53, 11.865], [-4.2, 12.769, 11.911], [-0.086, 12.714, 11.918], [0.02, 8.401, 11.947], [0.018, 4.222, 12.018], [4.113, 8.551, 12.05], [-2.148, 8.602, 13.413], [-6.381, 8.575, 13.428], [-6.258, 12.546, 13.523], [-2.184, 4.263, 13.573], [-2.129, 12.778, 13.574], [2.021, 8.283, 13.683], [1.16, 10.432, 14.981], [-6.232, 6.501, 15.028], [-2.553, 6.596, 15.036], [-2.168, 10.648, 15.167], [-5.821, 10.473, 15.254], [2.415, 5.909, 15.354], [-0.832, 3.891, 15.918], [3.393, 7.924, 16.734], [-0.016, 6.248, 16.804], [-6.691, 8.476, 16.974], [-4.301, 6.94, 17.068], [-0.995, 8.752, 17.105], [-3.862, 9.932, 17.117], [-0.267, 11.444, 17.152], [-3.553, 14.141, 17.141], [1.6, 3.891, 17.163], [-1.813, 1.911, 17.361], [-1.303, 13.501, 17.713], [1.264, 8.248, 17.732], [-4.595, 12.08, 17.805], [0.529, 1.78, 17.858], [-2.121, 6.813, 17.932], [-1.958, 10.257, 18.684], [-5.21, 8.561, 18.784], [-2.81, 3.444, 18.873], [-4.546, 15.509, 18.875], [0.585, 5.229, 18.929], [-1.73, 5.382, 19.79], [-0.934, 12.178, 19.794], [1.681, 7.171, 19.846], [-4.242, 10.539, 19.832], [-7.598, 8.864, 19.854], [-4.433, 6.487, 19.88], [-3.613, 13.346, 19.876], [-6.974, 11.632, 19.916], [-1.06, 8.188, 19.952], [2.387, 9.919, 20.054], [-5.791, 13.622, 20.76], [0.142, 10.162, 20.767], [-6.625, 6.801, 20.74], [-0.672, 3.396, 20.79], [-3.248, 8.477, 20.772], [-2.626, 11.971, 21.634], [3.388, 8.554, 21.742], [-3.467, 5.162, 21.68], [-5.998, 10.27, 21.668], [-0.071, 6.881, 21.728], [-3.66, 10.045, 22.604], [2.278, 6.63, 22.637], [-0.273, 11.729, 22.593], [-7.034, 8.331, 22.629], [-1.13, 4.934, 22.617], [-3.52, 14.04, 22.69], [-1.828, 2.133, 22.771], [-4.374, 7.244, 22.7], [1.554, 3.841, 22.717], [-0.989, 8.951, 22.755], [-4.748, 12.03, 23.601], [1.189, 8.625, 23.638], [-1.34, 13.735, 23.597], [0.369, 1.838, 23.622], [-2.198, 6.942, 23.617], [-2.025, 10.222, 24.541], [-4.539, 15.304, 24.516], [-2.855, 3.447, 24.523], [-5.375, 8.513, 24.527], [0.549, 5.113, 24.534], [-4.345, 10.446, 25.436], [1.613, 7.042, 25.435], [-0.94, 12.15, 25.403], [-7.729, 8.745, 25.406], [-1.787, 5.369, 25.432], [-3.618, 13.23, 25.497], [2.329, 9.856, 25.514], [-4.451, 6.452, 25.548], [-6.998, 11.544, 25.561], [-1.079, 8.153, 25.561], [-5.786, 13.526, 26.465], [0.156, 10.165, 26.447], [-6.635, 6.75, 26.41], [-0.677, 3.4, 26.453], [-3.258, 8.467, 26.489], [-2.594, 11.952, 27.353], [3.342, 8.56, 27.316], [-3.436, 5.243, 27.393], [-5.995, 10.287, 27.399], [-0.076, 6.89, 27.391]]}, "structure_relaxed_in_r2scan": {"lattice_angstrom": [[4.247, 8.496, 0.0], [-8.495, 8.496, 0.0], [-4.318, 4.355, 45.43]], "species": ["Pt", "Pt", "Pt", "Pt", "Pt", "Pt", "Pt", "Pt", "Pt", "Pt", "Si", "Si", "Si", "Si", "Si", "Si", "Si", "Si", "Si", "Si", "Pt", "Pt", "Pt", "Pt", "Pt", "Pt", "Pt", "Pt", "Pt", "Pt", "P", "P", "P", "In", "In", "In", "In", "In", "In", "As", "As", "As", "As", "As", "As", "In", "In", "In", "In", "In", "In", "P", "P", "P", "P", "P", "P", "In", "In", "In", "In", "In", "In", "As", "As", "As", "As", "As", "As", "In", "In", "In", "In", "In", "In", "P", "P", "P", "P", "P", "P", "In", "In", "In", "In", "In", "In", "As", "As", "As", "As", "As", "As", "In", "In", "In", "In", "In", "In", "P", "P", "P", "P", "P", "P", "In", "In", "In", "In", "In", "In", "As", "As", "As", "As", "As", "As", "In", "In", "In", "In", "In", "In", "P", "P", "P", "P", "P", "P", "In", "In", "In", "In", "In", "In", "As", "As", "As", "As", "As", "As", "In", "In", "In", "In", "In", "In", "In", "Pt", "Pt", "Pt", "Pt", "Pt", "Pt", "Pt", "Pt", "Pt", "Pt", "Si", "Si", "Si", "Si", "Si", "Si", "Si", "Si", "Si", "Si", "Pt", "Pt", "Pt", "Pt", "Pt", "Pt", "Pt", "Pt", "Pt", "Pt", "Si", "Si", "Si", "Si", "Si", "Si", "Si", "Si", "Si", "Si", "Pt", "Pt", "Pt", "Pt", "Pt", "Pt", "Pt", "Pt", "Pt", "Pt", "Si", "Si", "Si", "Si", "Si", "Si", "Si", "Si", "Si", "Si", "Pt", "Pt", "Pt", "Pt", "Pt", "Pt", "Pt", "Pt", "Pt", "Pt", "Si", "Si", "Si", "Si", "Si", "Si", "Si", "Si", "Si", "Si"], "cartesian_positions_angstrom": [[-1.916, 10.812, -17.287], [-2.775, 4.009, -17.311], [-4.433, 15.957, -17.291], [-5.312, 9.11, -17.2], [-6.041, 6.284, -17.236], [0.652, 5.729, -17.154], [0.724, 9.656, -17.24], [-5.175, 13.12, -17.164], [-0.123, 2.898, -17.04], [-2.669, 7.948, -17.044], [-3.002, 12.789, -16.129], [-3.938, 5.895, -16.16], [-0.488, 7.667, -16.14], [-6.436, 11.133, -16.128], [2.91, 9.383, -16.142], [-6.848, 7.618, -15.339], [-0.313, 10.7, -15.249], [-1.075, 4.146, -15.167], [2.202, 5.862, -15.109], [-3.628, 8.988, -15.072], [-2.551, 11.009, -14.592], [-3.383, 4.125, -14.581], [3.629, 7.711, -14.539], [0.92, 8.845, -14.51], [-5.075, 12.4, -14.519], [-1.703, 14.038, -14.472], [-5.904, 9.591, -14.438], [-0.052, 6.121, -14.349], [-0.236, 2.108, -14.147], [-3.107, 6.907, -14.173], [-3.839, 14.319, -13.506], [1.774, 10.771, -13.382], [-4.25, 10.756, -12.968], [-0.01, 4.267, -12.323], [-4.298, 4.85, -12.202], [-0.033, 7.922, -12.204], [-0.077, 0.257, -12.104], [-4.322, 8.185, -12.13], [-4.308, 12.88, -11.455], [-2.148, 4.312, -10.62], [-2.11, 8.458, -10.61], [-6.434, 8.434, -10.555], [2.038, 8.485, -10.543], [-1.948, 12.741, -10.408], [1.866, 4.269, -10.39], [-2.093, 10.546, -8.963], [-2.127, 14.872, -8.91], [-6.374, 10.568, -8.956], [2.115, 6.446, -8.915], [2.09, 10.669, -9.025], [-2.107, 6.361, -8.985], [0.0, 10.62, -7.501], [-4.247, 6.372, -7.501], [-4.247, 10.62, -7.501], [-4.247, 14.868, -7.501], [0.0, 2.124, -7.501], [0.0, 6.372, -7.501], [0.0, 12.744, -6.048], [-4.247, 8.496, -6.048], [-4.247, 12.744, -6.048], [0.0, 0.0, -6.048], [0.0, 4.248, -6.048], [0.0, 8.496, -6.048], [-2.124, 12.744, -4.501], [-6.371, 8.496, -4.501], [-6.371, 12.744, -4.501], [2.124, 8.496, -4.501], [-2.124, 4.248, -4.501], [-2.124, 8.496, -4.501], [-2.124, 10.62, -2.952], [-2.124, 14.868, -2.952], [-6.371, 10.62, -2.952], [2.124, 6.372, -2.952], [2.124, 10.62, -2.952], [-2.124, 6.372, -2.952], [0.0, 10.62, -1.5], [-4.247, 6.372, -1.5], [-4.247, 10.62, -1.5], [-4.247, 14.868, -1.5], [0.0, 2.124, -1.5], [0.0, 6.372, -1.5], [0.0, 12.744, -0.047], [-4.247, 8.496, -0.047], [-4.247, 12.744, -0.047], [0.0, 0.0, -0.047], [0.0, 4.248, -0.047], [0.0, 8.496, -0.047], [-2.124, 12.744, 1.5], [-6.371, 8.496, 1.5], [-6.371, 12.744, 1.5], [2.124, 8.496, 1.5], [-2.124, 4.248, 1.5], [-2.124, 8.496, 1.5], [-2.124, 10.62, 3.048], [-2.124, 14.868, 3.048], [-6.371, 10.62, 3.048], [2.124, 6.372, 3.048], [2.124, 10.62, 3.048], [-2.124, 6.372, 3.048], [0.0, 10.62, 4.501], [-4.247, 6.372, 4.501], [-4.247, 10.62, 4.501], [-4.247, 14.868, 4.501], [0.0, 2.124, 4.501], [0.0, 6.372, 4.501], [0.0, 12.744, 5.954], [-4.247, 8.496, 5.954], [-4.247, 12.744, 5.954], [0.0, 0.0, 5.954], [0.0, 4.248, 5.954], [0.0, 8.496, 5.954], [-2.124, 12.744, 7.501], [-6.371, 8.496, 7.501], [-6.371, 12.744, 7.501], [2.124, 8.496, 7.501], [-2.124, 4.248, 7.501], [-2.124, 8.496, 7.501], [-2.086, 10.615, 9.04], [-2.147, 14.876, 9.06], [-6.384, 10.623, 9.056], [2.143, 6.366, 9.057], [2.12, 10.626, 9.053], [-2.124, 6.361, 9.051], [-4.222, 10.657, 10.442], [0.009, 6.307, 10.501], [-4.252, 6.355, 10.496], [0.021, 10.559, 10.536], [-4.257, 14.937, 10.552], [-0.021, 2.134, 10.526], [-4.246, 8.534, 11.877], [-4.198, 12.765, 11.921], [-0.102, 12.714, 11.934], [0.054, 8.382, 11.989], [0.006, 4.225, 12.022], [4.112, 8.571, 12.066], [-2.133, 8.618, 13.431], [-6.361, 8.555, 13.43], [-6.27, 12.513, 13.506], [-2.193, 4.281, 13.573], [-2.138, 12.775, 13.609], [2.057, 8.28, 13.743], [1.12, 10.434, 14.997], [-6.119, 6.505, 15.056], [-2.534, 6.608, 15.063], [-2.179, 10.646, 15.216], [-5.847, 10.434, 15.263], [2.484, 5.748, 15.43], [-0.848, 3.828, 15.906], [3.335, 7.916, 16.614], [-0.028, 6.215, 16.713], [-6.727, 8.449, 17.008], [-4.279, 6.945, 17.12], [-1.006, 8.733, 17.176], [-3.898, 10.007, 17.165], [-0.274, 11.477, 17.193], [-3.534, 14.147, 17.161], [1.547, 3.788, 17.237], [-1.861, 1.885, 17.382], [-1.302, 13.531, 17.76], [1.257, 8.202, 17.69], [-4.624, 12.133, 17.853], [0.443, 1.707, 17.871], [-2.088, 6.774, 17.93], [-1.952, 10.283, 18.696], [-5.209, 8.558, 18.777], [-2.782, 3.442, 18.88], [-4.586, 15.561, 18.784], [0.568, 5.245, 18.884], [-1.717, 5.386, 19.804], [-0.9, 12.185, 19.825], [1.678, 7.167, 19.812], [-4.228, 10.527, 19.851], [-7.586, 8.838, 19.853], [-4.443, 6.513, 19.904], [-3.633, 13.362, 19.889], [-6.986, 11.65, 19.94], [-1.053, 8.24, 19.968], [2.394, 9.932, 20.06], [-5.812, 13.642, 20.746], [0.163, 10.186, 20.808], [-6.631, 6.796, 20.754], [-0.68, 3.405, 20.806], [-3.248, 8.49, 20.773], [-2.609, 11.995, 21.626], [3.397, 8.563, 21.726], [-3.448, 5.191, 21.674], [-5.976, 10.289, 21.66], [-0.058, 6.896, 21.704], [-3.651, 10.074, 22.599], [2.277, 6.65, 22.619], [-0.27, 11.772, 22.596], [-7.031, 8.363, 22.612], [-1.126, 4.963, 22.61], [-3.512, 14.043, 22.678], [-1.833, 2.134, 22.756], [-4.355, 7.259, 22.69], [1.557, 3.84, 22.687], [-0.973, 8.964, 22.742], [-4.753, 12.034, 23.605], [1.191, 8.62, 23.638], [-1.34, 13.752, 23.61], [0.365, 1.843, 23.616], [-2.187, 6.952, 23.63], [-2.043, 10.22, 24.517], [-4.565, 15.29, 24.49], [-2.87, 3.448, 24.501], [-5.392, 8.506, 24.509], [0.535, 5.101, 24.501], [-4.366, 10.435, 25.423], [1.612, 7.026, 25.411], [-0.951, 12.14, 25.39], [-7.743, 8.723, 25.373], [-1.794, 5.36, 25.431], [-3.631, 13.237, 25.468], [2.316, 9.866, 25.473], [-4.458, 6.465, 25.523], [-7.021, 11.543, 25.52], [-1.095, 8.164, 25.536], [-5.806, 13.519, 26.446], [0.158, 10.179, 26.43], [-6.641, 6.753, 26.401], [-0.69, 3.401, 26.429], [-3.266, 8.482, 26.489], [-2.574, 11.983, 27.325], [3.351, 8.581, 27.271], [-3.42, 5.252, 27.349], [-5.98, 10.301, 27.358], [-0.054, 6.91, 27.363]]}}, {"contact_face": "(001)", "contact_strains_percent": [5.1, 1.5], "area_angstrom2": 108.3, "formula": "As31In61P24Pt51Si40", "electron_barrier_eV": 0.13, "hole_barrier_eV": 0.62, "interface_energy_J_per_m2": 0.71, "k_mesh": [4, 2, 1], "largest_force_eV_per_angstrom": 0.045, "relaxation_settled": true, "thickest_mixed_layer_angstrom": 1.4, "contact_atoms": 91, "contact_atoms_over_3.6_angstrom_from_the_semiconductors": 56, "structure_from_the_learned_potential": {"lattice_angstrom": [[4.247, 8.496, 0.0], [-8.495, 8.496, 0.0], [1.438, 1.977, 42.412]], "species": ["Pt", "Pt", "Pt", "Pt", "Pt", "Si", "Si", "Si", "Si", "Si", "Si", "Si", "Si", "Si", "Si", "Pt", "Pt", "Pt", "Pt", "Pt", "Pt", "Pt", "Pt", "Pt", "Pt", "In", "In", "In", "In", "In", "In", "In", "As", "As", "As", "As", "As", "As", "In", "In", "In", "In", "In", "In", "P", "P", "P", "P", "P", "P", "In", "In", "In", "In", "In", "In", "As", "As", "As", "As", "As", "As", "In", "In", "In", "In", "In", "In", "P", "P", "P", "P", "P", "P", "In", "In", "In", "In", "In", "In", "As", "As", "As", "As", "As", "As", "In", "In", "In", "In", "In", "In", "P", "P", "P", "P", "P", "P", "In", "In", "In", "In", "In", "In", "As", "As", "As", "As", "As", "As", "In", "In", "In", "In", "In", "In", "P", "P", "P", "P", "P", "P", "In", "In", "In", "In", "In", "In", "As", "As", "As", "As", "As", "As", "In", "In", "Pt", "In", "In", "In", "In", "As", "Pt", "Pt", "Pt", "Pt", "Pt", "Pt", "Pt", "Pt", "Pt", "Pt", "Si", "Si", "Si", "Si", "Si", "Si", "Si", "Si", "Si", "Si", "Pt", "Pt", "Pt", "Pt", "Pt", "Pt", "Pt", "Pt", "Pt", "Pt", "Si", "Si", "Si", "Si", "Si", "Si", "Si", "Si", "Si", "Si", "Pt", "Pt", "Pt", "Pt", "Pt", "Pt", "Pt", "Pt", "Pt", "Pt", "Si", "Si", "Si", "Si", "Si", "Si", "Si", "Si", "Si", "Si", "Pt", "Pt", "Pt", "Pt", "Pt"], "cartesian_positions_angstrom": [[1.179, 3.254, -16.566], [-3.9, 13.532, -16.556], [-4.732, 6.652, -16.556], [1.996, 10.05, -16.478], [-1.39, 8.342, -16.471], [-5.024, 10.855, -15.942], [-1.649, 12.551, -15.872], [0.939, 7.447, -15.809], [0.107, 0.564, -15.77], [-2.476, 5.684, -15.704], [0.251, 4.66, -14.788], [-5.616, 8.159, -14.78], [1.069, 11.486, -14.656], [-4.836, 14.905, -14.662], [-2.047, 9.256, -14.331], [-5.677, 12.636, -14.44], [-0.513, 2.377, -14.327], [0.346, 9.185, -14.252], [-2.234, 14.259, -14.31], [-3.423, 7.296, -14.116], [-1.264, 11.477, -13.83], [-4.239, 10.07, -13.809], [-7.754, 8.148, -13.634], [1.348, 6.454, -13.67], [-1.926, 4.726, -13.583], [2.626, 9.009, -12.729], [-6.759, 10.665, -12.794], [-3.696, 12.509, -12.568], [-4.429, 5.192, -12.468], [-0.231, 8.021, -11.895], [-4.277, 8.31, -11.699], [0.175, 4.915, -11.661], [-2.224, 4.309, -10.696], [-6.713, 8.439, -10.785], [-1.963, 12.806, -10.585], [-6.041, 12.617, -10.59], [-2.168, 8.493, -10.261], [1.915, 8.502, -10.309], [-2.098, 10.741, -8.917], [-2.158, 14.917, -8.996], [-6.396, 10.512, -9.005], [2.156, 6.255, -8.94], [2.119, 10.72, -8.964], [-2.13, 6.27, -8.903], [0.0, 10.62, -7.501], [-4.247, 6.372, -7.501], [-4.247, 10.62, -7.501], [-4.247, 14.868, -7.501], [0.0, 2.124, -7.501], [0.0, 6.372, -7.501], [0.0, 12.744, -6.048], [-4.247, 8.496, -6.048], [-4.247, 12.744, -6.048], [0.0, 0.0, -6.048], [0.0, 4.248, -6.048], [0.0, 8.496, -6.048], [-2.124, 12.744, -4.501], [-6.371, 8.496, -4.501], [-6.371, 12.744, -4.501], [2.124, 8.496, -4.501], [-2.124, 4.248, -4.501], [-2.124, 8.496, -4.501], [-2.124, 10.62, -2.952], [-2.124, 14.868, -2.952], [-6.371, 10.62, -2.952], [2.124, 6.372, -2.952], [2.124, 10.62, -2.952], [-2.124, 6.372, -2.952], [0.0, 10.62, -1.5], [-4.247, 6.372, -1.5], [-4.247, 10.62, -1.5], [-4.247, 14.868, -1.5], [0.0, 2.124, -1.5], [0.0, 6.372, -1.5], [0.0, 12.744, -0.047], [-4.247, 8.496, -0.047], [-4.247, 12.744, -0.047], [0.0, 0.0, -0.047], [0.0, 4.248, -0.047], [0.0, 8.496, -0.047], [-2.124, 12.744, 1.5], [-6.371, 8.496, 1.5], [-6.371, 12.744, 1.5], [2.124, 8.496, 1.5], [-2.124, 4.248, 1.5], [-2.124, 8.496, 1.5], [-2.124, 10.62, 3.048], [-2.124, 14.868, 3.048], [-6.371, 10.62, 3.048], [2.124, 6.372, 3.048], [2.124, 10.62, 3.048], [-2.124, 6.372, 3.048], [0.0, 10.62, 4.501], [-4.247, 6.372, 4.501], [-4.247, 10.62, 4.501], [-4.247, 14.868, 4.501], [0.0, 2.124, 4.501], [0.0, 6.372, 4.501], [0.0, 12.744, 5.954], [-4.247, 8.496, 5.954], [-4.247, 12.744, 5.954], [0.0, 0.0, 5.954], [0.0, 4.248, 5.954], [0.0, 8.496, 5.954], [-2.124, 12.744, 7.501], [-6.371, 8.496, 7.501], [-6.371, 12.744, 7.501], [2.124, 8.496, 7.501], [-2.124, 4.248, 7.501], [-2.124, 8.496, 7.501], [-2.124, 10.63, 9.039], [-2.102, 14.867, 9.055], [-6.364, 10.611, 9.066], [2.096, 6.37, 9.042], [2.09, 10.62, 9.04], [-2.112, 6.374, 9.044], [-0.033, 2.132, 10.463], [-4.253, 14.704, 10.473], [-0.013, 6.439, 10.515], [-0.031, 10.559, 10.515], [-4.214, 6.447, 10.527], [-4.211, 10.656, 10.532], [4.125, 8.387, 11.733], [-0.026, 12.742, 11.831], [0.053, 4.292, 11.901], [-4.012, 8.582, 12.029], [-0.124, 8.503, 12.107], [-4.371, 12.687, 12.139], [-6.424, 8.812, 13.104], [-2.121, 4.099, 13.351], [2.113, 8.263, 13.454], [-2.043, 12.68, 13.508], [1.954, 4.21, 13.773], [-2.113, 8.402, 13.949], [-6.137, 6.582, 14.469], [-1.23, 1.947, 14.623], [-6.969, 10.51, 14.762], [-2.055, 5.941, 15.185], [1.748, 6.602, 15.539], [-4.361, 10.149, 15.721], [-0.876, 11.762, 15.746], [-7.67, 8.52, 16.115], [-1.765, 9.285, 16.532], [0.914, 4.167, 16.627], [-4.221, 14.535, 16.822], [-5.227, 7.586, 16.848], [1.586, 11.014, 16.888], [-3.836, 5.191, 17.22], [-0.541, 6.784, 17.238], [2.832, 8.512, 17.366], [-3.15, 11.935, 17.439], [-6.565, 10.167, 17.589], [0.4, 9.06, 17.634], [-2.032, 14.122, 17.749], [-5.475, 12.678, 17.796], [-2.977, 7.547, 17.788], [-0.447, 2.537, 17.865], [-2.054, 10.257, 18.741], [0.45, 5.217, 18.754], [-4.686, 15.476, 18.962], [-3.023, 3.687, 18.935], [-5.445, 8.632, 19.019], [-2.306, 5.985, 19.562], [1.025, 7.64, 19.527], [-1.406, 12.73, 19.59], [0.126, 0.858, 19.636], [-4.907, 11.078, 19.618], [2.626, 5.27, 20.117], [0.109, 10.365, 20.061], [-2.429, 15.443, 20.171], [-0.734, 3.615, 20.121], [-3.226, 8.697, 20.138], [-6.985, 11.094, 20.798], [-0.989, 7.702, 20.798], [-3.532, 12.776, 20.782], [2.313, 9.36, 20.808], [-4.38, 5.972, 20.79], [1.575, 6.727, 21.791], [-0.915, 11.797, 21.824], [-7.772, 8.416, 21.816], [-1.794, 5.044, 21.817], [-4.351, 10.129, 21.805], [0.975, 4.35, 22.396], [-1.526, 9.455, 22.4], [-4.09, 14.52, 22.385], [1.837, 11.132, 22.406], [-4.897, 7.748, 22.37], [-0.633, 6.725, 23.091], [-3.204, 11.782, 23.077], [2.727, 8.385, 23.095], [-4.0, 5.01, 23.074], [-6.61, 10.099, 23.078], [-5.468, 12.737, 23.633], [0.494, 9.347, 23.683], [-2.04, 14.494, 23.636], [-0.372, 2.577, 23.687], [-2.882, 7.64, 23.66], [0.399, 5.209, 24.697], [-2.074, 10.352, 24.695], [-4.645, 15.423, 24.673], [-3.01, 3.522, 24.731], [-5.466, 8.633, 24.644], [-4.944, 11.006, 25.325], [0.999, 7.625, 25.402], [-1.544, 12.791, 25.252], [0.165, 0.852, 25.364], [-2.355, 5.928, 25.385]]}, "structure_relaxed_in_r2scan": {"lattice_angstrom": [[4.247, 8.496, 0.0], [-8.495, 8.496, 0.0], [1.514, 2.006, 42.438]], "species": ["Pt", "Pt", "Pt", "Pt", "Pt", "Si", "Si", "Si", "Si", "Si", "Si", "Si", "Si", "Si", "Si", "Pt", "Pt", "Pt", "Pt", "Pt", "Pt", "Pt", "Pt", "Pt", "Pt", "In", "In", "In", "In", "In", "In", "In", "As", "As", "As", "As", "As", "As", "In", "In", "In", "In", "In", "In", "P", "P", "P", "P", "P", "P", "In", "In", "In", "In", "In", "In", "As", "As", "As", "As", "As", "As", "In", "In", "In", "In", "In", "In", "P", "P", "P", "P", "P", "P", "In", "In", "In", "In", "In", "In", "As", "As", "As", "As", "As", "As", "In", "In", "In", "In", "In", "In", "P", "P", "P", "P", "P", "P", "In", "In", "In", "In", "In", "In", "As", "As", "As", "As", "As", "As", "In", "In", "In", "In", "In", "In", "P", "P", "P", "P", "P", "P", "In", "In", "In", "In", "In", "In", "As", "As", "As", "As", "As", "As", "In", "In", "Pt", "In", "In", "In", "In", "As", "Pt", "Pt", "Pt", "Pt", "Pt", "Pt", "Pt", "Pt", "Pt", "Pt", "Si", "Si", "Si", "Si", "Si", "Si", "Si", "Si", "Si", "Si", "Pt", "Pt", "Pt", "Pt", "Pt", "Pt", "Pt", "Pt", "Pt", "Pt", "Si", "Si", "Si", "Si", "Si", "Si", "Si", "Si", "Si", "Si", "Pt", "Pt", "Pt", "Pt", "Pt", "Pt", "Pt", "Pt", "Pt", "Pt", "Si", "Si", "Si", "Si", "Si", "Si", "Si", "Si", "Si", "Si", "Pt", "Pt", "Pt", "Pt", "Pt"], "cartesian_positions_angstrom": [[1.121, 3.273, -16.629], [-3.972, 13.545, -16.58], [-4.758, 6.674, -16.584], [1.971, 10.078, -16.524], [-1.376, 8.378, -16.538], [-5.163, 10.776, -15.964], [-1.726, 12.5, -15.879], [0.89, 7.368, -15.824], [0.006, 0.535, -15.833], [-2.553, 5.631, -15.714], [0.214, 4.615, -14.787], [-5.618, 8.176, -14.797], [1.01, 11.455, -14.667], [-4.864, 14.778, -14.621], [-2.032, 9.143, -14.305], [-5.773, 12.53, -14.427], [-0.544, 2.325, -14.346], [0.337, 9.134, -14.286], [-2.23, 14.226, -14.358], [-3.454, 7.243, -14.124], [-1.328, 11.412, -13.854], [-4.161, 10.103, -13.899], [-7.8, 8.08, -13.777], [1.328, 6.402, -13.696], [-1.954, 4.666, -13.604], [2.632, 8.914, -12.759], [-6.795, 10.551, -12.815], [-3.704, 12.556, -12.614], [-4.475, 5.147, -12.496], [-0.177, 7.973, -11.881], [-4.235, 8.34, -11.737], [0.142, 4.91, -11.641], [-2.25, 4.285, -10.686], [-6.645, 8.516, -10.729], [-1.996, 12.824, -10.59], [-6.055, 12.655, -10.58], [-2.134, 8.524, -10.288], [1.968, 8.489, -10.313], [-2.094, 10.761, -8.92], [-2.156, 14.922, -8.996], [-6.378, 10.567, -8.985], [2.159, 6.245, -8.941], [2.12, 10.708, -8.972], [-2.136, 6.289, -8.931], [0.0, 10.62, -7.501], [-4.247, 6.372, -7.501], [-4.247, 10.62, -7.501], [-4.247, 14.868, -7.501], [0.0, 2.124, -7.501], [0.0, 6.372, -7.501], [0.0, 12.744, -6.048], [-4.247, 8.496, -6.048], [-4.247, 12.744, -6.048], [0.0, 0.0, -6.048], [0.0, 4.248, -6.048], [0.0, 8.496, -6.048], [-2.124, 12.744, -4.501], [-6.371, 8.496, -4.501], [-6.371, 12.744, -4.501], [2.124, 8.496, -4.501], [-2.124, 4.248, -4.501], [-2.124, 8.496, -4.501], [-2.124, 10.62, -2.952], [-2.124, 14.868, -2.952], [-6.371, 10.62, -2.952], [2.124, 6.372, -2.952], [2.124, 10.62, -2.952], [-2.124, 6.372, -2.952], [0.0, 10.62, -1.5], [-4.247, 6.372, -1.5], [-4.247, 10.62, -1.5], [-4.247, 14.868, -1.5], [0.0, 2.124, -1.5], [0.0, 6.372, -1.5], [0.0, 12.744, -0.047], [-4.247, 8.496, -0.047], [-4.247, 12.744, -0.047], [0.0, 0.0, -0.047], [0.0, 4.248, -0.047], [0.0, 8.496, -0.047], [-2.124, 12.744, 1.5], [-6.371, 8.496, 1.5], [-6.371, 12.744, 1.5], [2.124, 8.496, 1.5], [-2.124, 4.248, 1.5], [-2.124, 8.496, 1.5], [-2.124, 10.62, 3.048], [-2.124, 14.868, 3.048], [-6.371, 10.62, 3.048], [2.124, 6.372, 3.048], [2.124, 10.62, 3.048], [-2.124, 6.372, 3.048], [0.0, 10.62, 4.501], [-4.247, 6.372, 4.501], [-4.247, 10.62, 4.501], [-4.247, 14.868, 4.501], [0.0, 2.124, 4.501], [0.0, 6.372, 4.501], [0.0, 12.744, 5.954], [-4.247, 8.496, 5.954], [-4.247, 12.744, 5.954], [0.0, 0.0, 5.954], [0.0, 4.248, 5.954], [0.0, 8.496, 5.954], [-2.124, 12.744, 7.501], [-6.371, 8.496, 7.501], [-6.371, 12.744, 7.501], [2.124, 8.496, 7.501], [-2.124, 4.248, 7.501], [-2.124, 8.496, 7.501], [-2.123, 10.629, 9.04], [-2.104, 14.868, 9.052], [-6.371, 10.608, 9.071], [2.089, 6.372, 9.049], [2.097, 10.62, 9.046], [-2.104, 6.372, 9.044], [-0.033, 2.137, 10.48], [-4.258, 14.731, 10.469], [-0.016, 6.459, 10.533], [-0.03, 10.55, 10.512], [-4.215, 6.422, 10.504], [-4.216, 10.66, 10.522], [4.077, 8.392, 11.773], [-0.016, 12.728, 11.831], [0.069, 4.308, 11.913], [-4.054, 8.556, 11.984], [-0.134, 8.524, 12.156], [-4.352, 12.707, 12.108], [-6.43, 8.782, 13.09], [-2.119, 4.128, 13.343], [2.1, 8.338, 13.54], [-2.04, 12.647, 13.524], [2.007, 4.233, 13.725], [-2.198, 8.442, 13.922], [-6.145, 6.563, 14.454], [-1.159, 2.06, 14.669], [-6.906, 10.522, 14.765], [-2.165, 5.997, 15.14], [1.747, 6.504, 15.511], [-4.288, 10.214, 15.639], [-0.904, 11.757, 15.798], [-7.64, 8.571, 16.134], [-1.745, 9.24, 16.612], [0.808, 4.074, 16.677], [-4.286, 14.394, 16.854], [-5.3, 7.57, 16.868], [1.486, 10.868, 16.898], [-3.831, 5.2, 17.256], [-0.595, 6.661, 17.228], [2.924, 8.477, 17.408], [-3.127, 11.883, 17.502], [-6.464, 10.176, 17.584], [0.476, 8.805, 17.441], [-2.031, 14.054, 17.701], [-5.539, 12.579, 17.794], [-3.028, 7.543, 17.794], [-0.54, 2.478, 17.86], [-1.981, 10.242, 18.784], [0.491, 5.2, 18.774], [-4.593, 15.45, 18.969], [-2.952, 3.659, 18.895], [-5.408, 8.647, 19.035], [-2.342, 5.99, 19.585], [1.015, 7.67, 19.522], [-1.429, 12.79, 19.632], [0.132, 0.897, 19.65], [-4.906, 11.085, 19.674], [2.63, 5.293, 20.097], [0.112, 10.441, 20.1], [-2.428, 15.511, 20.19], [-0.732, 3.64, 20.121], [-3.215, 8.712, 20.152], [-6.993, 11.071, 20.833], [-0.994, 7.697, 20.787], [-3.537, 12.777, 20.799], [2.298, 9.368, 20.805], [-4.396, 5.977, 20.824], [1.573, 6.723, 21.777], [-0.921, 11.805, 21.842], [-7.768, 8.426, 21.838], [-1.809, 5.047, 21.82], [-4.336, 10.119, 21.837], [0.979, 4.347, 22.383], [-1.518, 9.436, 22.407], [-4.087, 14.505, 22.396], [1.858, 11.141, 22.42], [-4.883, 7.729, 22.412], [-0.623, 6.716, 23.08], [-3.174, 11.784, 23.09], [2.727, 8.373, 23.08], [-4.01, 5.01, 23.102], [-6.579, 10.095, 23.089], [-5.457, 12.752, 23.625], [0.51, 9.352, 23.685], [-2.037, 14.475, 23.667], [-0.342, 2.589, 23.683], [-2.854, 7.662, 23.688], [0.444, 5.242, 24.678], [-2.018, 10.369, 24.703], [-4.603, 15.448, 24.664], [-2.931, 3.554, 24.719], [-5.426, 8.648, 24.679], [-4.976, 11.03, 25.318], [0.99, 7.65, 25.406], [-1.575, 12.804, 25.338], [0.156, 0.882, 25.344], [-2.361, 5.945, 25.406]]}}], "notes_on_the_results": {"notes": ["at electron barriers under 0.10 eV the Fermi level is inside r²SCAN's own conduction band, whose electrons may hold the barrier up", "the search could add or remove atoms at the chemical potentials given, as if from a reservoir, and the interface energy includes what that gained; had the two crystals been their only source, with pure elements left over or the alloy's proportions shifted, the same cells would give 1.27 J/m², or less if those elements reacted in turn", "along (001) this ordered alloy is a stack of pure planes, and the search tried only three of each face's four endings, so which parent compound's layer meets the contact, and a surplus of up to a plane, may come from that limit or from only a slight preference"]}, "run_times": ["structure search with the learned potential PET-MAD, 4 runs (207 to 228 atoms): 961 to 1,654 s each on 16 vCPUs (AMD EPYC).", "r²SCAN relaxation in our DFT code, 4 runs (207 to 228 atoms): 402 to 516 s each on 60 vCPUs (AMD EPYC).", "r²SCAN single point in our DFT code (212 atoms): 535 s on 60 vCPUs (AMD EPYC).", "r²SCAN single point in our DFT code, 3 runs (207 to 228 atoms): 210 to 253 s each on 60 vCPUs (AMD EPYC)."]}